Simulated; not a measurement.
{"formula": "Na4Ga3Ge3O12I", "space_group": "P-43n", "property": "dielectric response", "method": {"name": "r²SCAN perturbation theory, at 0 K", "program": "dft", "known_error": "In our tests against measurements, in r²SCAN, electronic permittivities of main-group and closed-shell compounds were typically 4% too high (65 crystals), and static ones under 20 were 4% off (85, mostly measured at room temperature)."}, "notes": ["The indices and the reflectance, at normal incidence, hold well below the gap and above the vibrations, and the polarisability is by Clausius and Mossotti's relation.", "Tensors have x along a and y in the plane of a and b, and a Born tensor is that of the atom at its site's listed position, with a row for each direction of the field.", "The listed frequencies are harmonic, at Γ and transverse, with each degenerate set given once. Stability away from Γ wasn't calculated.", "The static permittivity is for a cell that keeps its shape, so it leaves out any part from a piezoelectric strain.", "The values leave out spin–orbit coupling.", "The remaining notes are on the crystal's structure and ground state.", "The gap in r²SCAN is typically 20 to 30% too narrow, by our tests.", "With spin–orbit coupling a gap in r²SCAN is usually too narrow, so it needn't be nearer the real one than the gap without."], "caution": "The crystal's structure or ground state is in some doubt; see the notes after the results.", "values": {"static_permittivity": 5.99, "electronic_permittivity": 2.63, "ionic_permittivity": 3.36, "refractive_index": 1.62, "principal_refractive_indices": [1.621, 1.621, 1.621], "birefringence": 0.0, "reflectance_below_the_gap": 0.056, "electronic_polarisability_Å3_per_formula_unit": 33.3, "static_permittivity_tensor": [[5.99, 0, 0], [0, 5.99, 0], [0, 0, 5.99]], "electronic_permittivity_tensor": [[2.63, 0, 0], [0, 2.63, 0], [0, 0, 2.63]], "born_charges_e": [{"site": "Na", "mean": 1.04, "tensor": [[1.04, 0.01, 0.03], [0.03, 1.04, 0.01], [0.01, 0.03, 1.04]]}, {"site": "Ga", "mean": 2.82, "tensor": [[3.1, 0, 0], [0, 2.68, 0.38], [0, -0.38, 2.68]]}, {"site": "Ge", "mean": 3.17, "tensor": [[3.4, 0, 0], [0, 3.06, -0.42], [0, 0.42, 3.06]]}, {"site": "O", "mean": -1.77, "tensor": [[-1.33, 0.02, 0.05], [0.13, -2.0, -0.76], [0, -0.79, -1.97]]}, {"site": "I", "mean": -0.93}], "infrared_active_frequencies_cm-1": [50, 83, 96, 121, 165, 187, 200, 229, 249, 280, 296, 307, 506, 522, 543, 784, 789, 804], "permittivity_that_each_adds": [0.49, 0.12, 0.5, 0.0, 0.05, 0.15, 0.22, 0.34, 0.05, 0.54, 0.03, 0.07, 0.07, 0.24, 0.05, 0.11, 0.31, 0.0], "other_optical_frequencies_cm-1": [38, 72, 95, 107, 111, 139, 150, 161, 171, 185, 187, 187, 202, 217, 225, 226, 228, 269, 272, 274, 306, 351, 377, 456, 461, 463, 494, 496, 524, 545, 763, 804, 862, 876, 876, 879, 891], "highest_polar_longitudinal_frequency_cm-1": 858}, "structure": {"cell": {"a": 9.261}, "sites": [["Na", "8e", 0.1888, 0.1888, 0.1888], ["Ga", "6c", 0.25, 0.5, 0], ["Ge", "6d", 0.25, 0, 0.5], ["O", "24i", 0.0729, 0.3584, 0.6484], ["I", "2a", 0, 0, 0]], "relaxed_in": "r²SCAN", "starting_structure": "a calculated one from the Materials Cloud three-dimensional crystals database, as copied in the data set Massive Atomic Diversity"}, "ground_state": {"method": "r²SCAN", "program": "dft", "energy_above_hull_meV_per_atom": 0, "magnetic_order": "none"}, "notes_on_the_results": {"notes": ["Of the 3.36 that the ions add to the mean permittivity, 0.54 comes from the vibration at 280 cm⁻¹ (kinetic energy 40% O, 28% Ga and 25% Ge), 0.50 from that at 96 cm⁻¹ (62% O, 20% Ge and 12% Na) and 0.49 from that at 50 cm⁻¹ (74% I). The polar vibrations' mean frequency, weighted by what each adds and taken over inverse squares, is 107 cm⁻¹.", "The lowest optical vibration's kinetic energy is 86% I and 12% Na, and the highest one's 89% O and 11% Ge.", "The remaining notes are on the crystal's structure and ground state.", "The ground state's band edges weren't searched for again with spin–orbit coupling, so its gap with that may be too wide."]}, "run_times": {"this_property": ["r²SCAN DFPT Γ-point phonons, permittivity and Born charges with their ground state (46 atoms, 3×3×3 k-mesh, further k-points of its own for the field's response): 1.8 min on 16 vCPUs (AMD EPYC)."]}}